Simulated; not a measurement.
{"formula": "Y2CuN", "space_group": "Cmcm", "property": "relaxed structure and formation energy", "method": {"name": "r²SCAN", "program": "dft", "known_error": "On compounds other than oxides and halides in our tests, it missed measured formation enthalpies by 0.06 eV per atom and volumes by 1.6% on average. Its competing phases and elements may have used any of our builds. Put on one zero, their energies agreed within 0.13 meV per atom in nine of ten, but about one magnetic run in fifty ended in another state."}, "notes": ["The hull is built from a list of measured and predicted phases of these elements, in the same method. Most of those were relaxed by a learned potential and then loosely by DFT, which in a few left the potential's cell as it was.", "In our tests the cohesive energies of 22 transition metals missed by 0.4 eV per atom on average, and a compound carries its elements' errors in proportion.", "The states at the Fermi level are averaged over about 0.1 eV.", "A label such as Y1 counts that element's sites, in the structure's order.", "The formation energy is relative to hcp Y (ferromagnetic in r²SCAN, unlike the real metal; the moments lower that metal by about 40 meV per Y atom), fcc Cu and N₂ molecules.", "Our list of phases has no other structure of this formula, so none was compared."], "caution": "Some of these results are doubtful; see the notes after them.", "values": {"formation_energy_eV_per_atom": -0.989, "energy_above_hull_meV_per_atom": 112, "cohesive_energy_eV_per_atom": 5.22, "band_gap_eV": 0.0, "states_at_fermi_level_per_eV_per_atom": 0.44, "unenhanced_sommerfeld_coefficient_mJ_per_K2_per_mol_of_atoms": 1.03, "density_g_per_cm3": 5.91, "volume_Å3_per_atom": 17.94, "magnetic_order": "ferromagnetic", "kind_of_order_is_decided_in_this_method": false, "net_moment_μB_per_formula_unit": 0.28, "dimensions_of_bonding": 3, "is_polar": false, "nearest_neighbours_Å": {"Y–N": 2.39, "Cu–Cu": 2.7}, "neighbours": {"Y1": "2 N at 2.52 Å (88° apart), 6 Cu (2 at 2.78 and 4 at 3.12 Å) and 7 Y (1 at 3.44, 2 at 3.51 and 4 at 3.56 Å)", "Y2": "4 N (2 at 2.39 and 2 at 2.42 Å), 1 Cu at 2.88 Å and 11 Y at 3.33 to 3.56 Å", "Cu": "4 Cu (2 at 2.70 and 2 at 3.51 Å) and 7 Y (2 at 2.78, 1 at 2.88 and 4 at 3.12 Å)", "N": "6 Y (2 at 2.39, 2 at 2.42 and 2 at 2.52 Å) [NY₆ octahedron, angles 88 to 94°]"}, "lowest_mixture_of_other_formulas": [{"formula": "YCu", "space_group": "Pnma", "share_of_atoms": 0.5, "formation_energy_eV_per_atom": -0.242, "structure_is_from": "the Materials Project"}, {"formula": "YN", "space_group": "Fm-3m", "share_of_atoms": 0.5, "formation_energy_eV_per_atom": -1.959, "structure_is_from": "the Materials Project"}], "energy_above_that_mixture_meV_per_atom": 112}, "structure": {"cell": {"a": 3.509, "b": 16.967, "c": 4.822}, "sites": [["Y", "4c", 0, 0.0911, 0.25], ["Y", "4c", 0, 0.2939, 0.25], ["Cu", "4c", 0, 0.4639, 0.25], ["N", "4c", 0, 0.698, 0.25]], "relaxed_in": "r²SCAN", "before_relaxation": {"source": "a guess, made by putting other elements into a known structure and scaling its cell", "space_group": "Cmcm", "cell": {"a": 3.381, "b": 17.599, "c": 4.857}, "sites": [["Y", "4c", 0, 0.1036, 0.25], ["Y", "4c", 0, 0.2913, 0.25], ["Cu", "4c", 0, 0.461, 0.25], ["N", "4c", 0, 0.6941, 0.25]]}}, "notes_on_the_results": {"notes": ["DFT reaches this structure both by itself and after a learned potential has taken the relaxation's first steps. No distortion of lower symmetry was looked for, except any that an order of spins or orbitals brings, so the crystal may be unstable against one.", "Through its 2 N, Y1 shares an edge with 1 Y, and corners with 8 Y (Y–N–Y 88 to 177°). Through its 4 N, Y2 shares edges with 5 Y, and corners with 10 Y (Y–N–Y 92 to 177°). That count leaves out Cu.", "The magnetic order is undecided, since the lowest states are too close to rank with confidence. DFT often gives a metal weak moments that the real one lacks, so this one's may not be real."]}, "run_times": {"relaxation_and_ground_state": ["The learned potential PET-MAD, first guess at the structure, which DFT may not use (8 atoms): 13 s on 4 vCPUs (AMD EPYC).", "r²SCAN single point, 10 runs (8 atoms): from 8 s (280 k-points, light settings) to 58 s (280 k-points, spin-polarised, light settings) on 4 vCPUs (AMD EPYC), summing to 3.5 min.", "r²SCAN single point, 3 runs (spin-polarised): from 13 s (16 atoms, 140 k-points, light settings) to 52 s (16 atoms, 144 k-points, light settings) on 16 vCPUs (AMD EPYC), summing to 82 s.", "r²SCAN relaxation, 4 runs (8 atoms): from 10 s (336 k-points, 4 steps) to 22 s (336 k-points, spin-polarised, 6 steps) on 16 vCPUs (AMD EPYC), summing to 67 s.", "r²SCAN single point with band energies (8 atoms, 640 k-points, bands at 281 k-points, spin-polarised): 19 s on 16 vCPUs (AMD EPYC).", "Together these used 59 vCPU-minutes."]}}